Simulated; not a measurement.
{"series": "Binding of C₆H₅O₇³⁻, to give M(III) with 1 × citrate, at a net charge of 0", "what_changes": "the element M", "about": "These values are gathered from the members' own records, and the series may have further members that aren't given here. A pair of members is compared in the methods that have both. The methods disagree on it if two put it in opposite orders, each by more than any stated margin, and it's otherwise too close to tell if one is within that margin. Signs are counted likewise. A percentage is null where the mean size is within the margin. Agreement between methods doesn't show that they're right.", "quantities": [{"quantity": "log₁₀ K of binding, with 12 outer waters", "methods_and_checks": ["Single points in def2-TZVPD and SMD water, with any CCSD(T) in a local approximation (DLPNO) and near its basis limit, on B3LYP-D4's structures and vibrations of the lowest forms that a learned potential proposed, at 25 °C. Any CCSD(T) has ωB97M-V's outer waters. All methods share their arrangements, which scatter by about 6 kJ/mol a solute, so small differences between members may be chance. Against 553 binding constants that were measured, or follow from measured constants, ωB97M-V's values with 12 outer waters were 2.5 powers of ten off on average (50% of their mean size), with a mean error of +1.8. The other methods' average misses were: PBE0-D3(BJ) 3.3, r²SCAN-D4 2.9, CCSD(T) 2.5 (on 131). Between like-charged cases that differ only in the ion or the ligand, the 2741 changes were off by 67% of their measured mean size, and 92% of the 1754 of a power of ten or more had the right sign. Within one oxidation state, the 2708 changes were off by 67% of their measured mean size, and 92% of the 1736 of a power of ten or more had the right sign. The check of ωB97M-V, whose marks were 2 powers of ten, 50% and 85%, was missed."], "members": [{"member": "Al", "note": "[Al(H₂O)₆]³⁺ + C₆H₅O₇³⁻ ⇌ [Al(C₆H₅O₇)(H₂O)₃] + 3 H₂O.", "ωB97M-V": 14.0, "PBE0-D3(BJ)": 17.7, "r²SCAN-D4": 16.4}, {"member": "Sc", "note": "[Sc(H₂O)₇]³⁺ + C₆H₅O₇³⁻ ⇌ [Sc(C₆H₅O₇)(H₂O)₄] + 3 H₂O.", "ωB97M-V": 16.6, "PBE0-D3(BJ)": 20.7, "r²SCAN-D4": 19.9}, {"member": "Ti", "note": "[Ti(H₂O)₆]³⁺ + C₆H₅O₇³⁻ ⇌ [Ti(C₆H₆O₇)(OH)(H₂O)₂] + 3 H₂O.", "ωB97M-V": 15.0, "PBE0-D3(BJ)": 17.9, "r²SCAN-D4": 18.1}, {"member": "V", "note": "[V(H₂O)₆]³⁺ + C₆H₅O₇³⁻ ⇌ [V(C₆H₅O₇)(H₂O)₃] + 3 H₂O.", "ωB97M-V": 14.0, "PBE0-D3(BJ)": 17.7, "r²SCAN-D4": 18.1}, {"member": "Cr", "note": "[Cr(H₂O)₆]³⁺ + C₆H₅O₇³⁻ ⇌ [Cr(C₆H₅O₇)(H₂O)₃] + 3 H₂O.", "ωB97M-V": 18.9, "PBE0-D3(BJ)": 22.5, "r²SCAN-D4": 21.4}, {"member": "Mn", "note": "[Mn(H₂O)₆]³⁺ + C₆H₅O₇³⁻ ⇌ [Mn(C₆H₅O₇)(H₂O)₃] + 3 H₂O.", "ωB97M-V": 22.2, "PBE0-D3(BJ)": 23.9, "r²SCAN-D4": 23.5}, {"member": "Fe", "note": "[Fe(H₂O)₆]³⁺ + C₆H₅O₇³⁻ ⇌ [Fe(C₆H₅O₇)(H₂O)₃] + 3 H₂O.", "ωB97M-V": 16.3, "PBE0-D3(BJ)": 19.7, "r²SCAN-D4": 19.4}, {"member": "Co", "note": "[Co(H₂O)₆]³⁺ + C₆H₅O₇³⁻ ⇌ [Co(C₆H₅O₇)(H₂O)₃] + 3 H₂O.", "ωB97M-V": 22.2, "PBE0-D3(BJ)": 25.5, "r²SCAN-D4": 26.1}, {"member": "Ga", "note": "[Ga(H₂O)₆]³⁺ + C₆H₅O₇³⁻ ⇌ [Ga(C₆H₅O₇)(H₂O)₃] + 3 H₂O.", "ωB97M-V": 14.6, "PBE0-D3(BJ)": 17.2, "r²SCAN-D4": 15.9}, {"member": "Y", "note": "[Y(H₂O)₈]³⁺ + C₆H₅O₇³⁻ ⇌ [Y(C₆H₅O₇)(H₂O)₅] + 3 H₂O.", "ωB97M-V": 12.5, "PBE0-D3(BJ)": 16.0, "r²SCAN-D4": 14.8}, {"member": "Mo", "note": "[Mo(H₂O)₆]³⁺ + C₆H₅O₇³⁻ ⇌ [Mo(C₆H₅O₇)(H₂O)₃] + 3 H₂O.", "ωB97M-V": 17.5, "PBE0-D3(BJ)": 21.5, "r²SCAN-D4": 20.5}, {"member": "Ru", "note": "[Ru(H₂O)₆]³⁺ + C₆H₅O₇³⁻ ⇌ [Ru(C₆H₅O₇)(H₂O)₃] + 3 H₂O.", "ωB97M-V": 20.2, "PBE0-D3(BJ)": 22.5, "r²SCAN-D4": 23.5}, {"member": "In", "note": "[In(H₂O)₆]³⁺ + C₆H₅O₇³⁻ ⇌ [In(C₆H₅O₇)(H₂O)₄] + 2 H₂O.", "ωB97M-V": 13.1, "PBE0-D3(BJ)": 13.8, "r²SCAN-D4": 15.3}, {"member": "La", "note": "[La(H₂O)₉]³⁺ + C₆H₅O₇³⁻ ⇌ [La(C₆H₅O₇)(H₂O)₆] + 3 H₂O.", "ωB97M-V": 9.5, "PBE0-D3(BJ)": 11.5, "r²SCAN-D4": 11.5}, {"member": "Ce", "note": "[Ce(H₂O)₈]³⁺ + C₆H₅O₇³⁻ ⇌ [Ce(C₆H₅O₇)(H₂O)₆] + 2 H₂O.", "ωB97M-V": 10.8, "PBE0-D3(BJ)": 12.8, "r²SCAN-D4": 13.3}, {"member": "Bi", "note": "[Bi(H₂O)₈]³⁺ + C₆H₅O₇³⁻ ⇌ [Bi(C₆H₅O₇)(H₂O)₄] + 4 H₂O.", "ωB97M-V": 17.3, "PBE0-D3(BJ)": 20.6, "r²SCAN-D4": 19.0}], "agreement": {"margin": 0.5, "all methods": {"on_each_member's_sign": {"agree": 16, "disagree": 0}, "on_each_pair's_order": {"agree": 106, "disagree": 3, "too_close_to_tell": 11}}, "PBE0-D3(BJ) against ωB97M-V": {"on_each_member's_sign": {"agree": 16, "disagree": 0}, "on_each_pair's_order": {"agree": 108, "disagree": 1, "too_close_to_tell": 11}, "mean_difference": 2.92, "mean_absolute_difference_as_percent_of_the_mean_size": 18.4, "mean_absolute_difference_in_changes_between_members_as_percent_of_their_mean_size": 24.8}, "r²SCAN-D4 against ωB97M-V": {"on_each_member's_sign": {"agree": 16, "disagree": 0}, "on_each_pair's_order": {"agree": 108, "disagree": 2, "too_close_to_tell": 10}, "mean_difference": 2.62, "mean_absolute_difference_as_percent_of_the_mean_size": 16.5, "mean_absolute_difference_in_changes_between_members_as_percent_of_their_mean_size": 22.4}}}, {"quantity": "log₁₀ K of binding, with no outer waters", "methods_and_checks": ["Single points in def2-TZVPD and SMD water, with any CCSD(T) in a local approximation (DLPNO) and near its basis limit, on B3LYP-D4's structures and vibrations of the lowest forms that a learned potential proposed, at 25 °C. Each species' form was chosen by ωB97M-V, allowing for outer waters, and so needn't be its lowest without them, or in another method. Against 553 binding constants that were measured, or follow from measured constants, ωB97M-V's values with no outer waters were 9.3 powers of ten off on average (185% of their mean size), with a mean error of +9.3. The other methods' average misses were: PBE0-D3(BJ) 10.0, r²SCAN-D4 10.1, LC-ωPBE-D3(BJ) 10.4, CCSD(T) 9.1 (on 188). Between like-charged cases that differ only in the ion or the ligand, the 2741 changes were off by 121% of their measured mean size, and 93% of the 1754 of a power of ten or more had the right sign. Within one oxidation state, the 2708 changes were off by 120% of their measured mean size, and 93% of the 1736 of a power of ten or more had the right sign. The check of ωB97M-V, whose marks were 2 powers of ten, 50% and 85%, was missed."], "members": [{"member": "Al", "note": "[Al(H₂O)₆]³⁺ + C₆H₅O₇³⁻ ⇌ [Al(C₆H₅O₇)(H₂O)₃] + 3 H₂O.", "ωB97M-V": 35.5, "PBE0-D3(BJ)": 36.7, "r²SCAN-D4": 35.1, "LC-ωPBE-D3(BJ)": 37.2}, {"member": "Sc", "note": "[Sc(H₂O)₇]³⁺ + C₆H₅O₇³⁻ ⇌ [Sc(C₆H₅O₇)(H₂O)₄] + 3 H₂O.", "ωB97M-V": 31.5, "PBE0-D3(BJ)": 33.3, "r²SCAN-D4": 33.2, "LC-ωPBE-D3(BJ)": 33.2}, {"member": "Ti", "note": "[Ti(H₂O)₆]³⁺ + C₆H₅O₇³⁻ ⇌ [Ti(C₆H₆O₇)(OH)(H₂O)₂] + 3 H₂O.", "ωB97M-V": 33.8, "PBE0-D3(BJ)": 35.2, "r²SCAN-D4": 35.7, "LC-ωPBE-D3(BJ)": 34.9}, {"member": "V", "note": "[V(H₂O)₆]³⁺ + C₆H₅O₇³⁻ ⇌ [V(C₆H₅O₇)(H₂O)₃] + 3 H₂O.", "ωB97M-V": 38.1, "PBE0-D3(BJ)": 40.4, "r²SCAN-D4": 40.9, "LC-ωPBE-D3(BJ)": 39.9}, {"member": "Cr", "note": "[Cr(H₂O)₆]³⁺ + C₆H₅O₇³⁻ ⇌ [Cr(C₆H₅O₇)(H₂O)₃] + 3 H₂O.", "ωB97M-V": 40.5, "PBE0-D3(BJ)": 42.7, "r²SCAN-D4": 42.9, "LC-ωPBE-D3(BJ)": 42.7}, {"member": "Mn", "note": "[Mn(H₂O)₆]³⁺ + C₆H₅O₇³⁻ ⇌ [Mn(C₆H₅O₇)(H₂O)₃] + 3 H₂O.", "ωB97M-V": 44.3, "PBE0-D3(BJ)": 46.2, "r²SCAN-D4": 46.9, "LC-ωPBE-D3(BJ)": 46.2}, {"member": "Fe", "note": "[Fe(H₂O)₆]³⁺ + C₆H₅O₇³⁻ ⇌ [Fe(C₆H₅O₇)(H₂O)₃] + 3 H₂O.", "ωB97M-V": 39.6, "PBE0-D3(BJ)": 41.7, "r²SCAN-D4": 42.7, "LC-ωPBE-D3(BJ)": 41.8}, {"member": "Co", "note": "[Co(H₂O)₆]³⁺ + C₆H₅O₇³⁻ ⇌ [Co(C₆H₅O₇)(H₂O)₃] + 3 H₂O.", "ωB97M-V": 45.7, "PBE0-D3(BJ)": 47.8, "r²SCAN-D4": 48.8, "LC-ωPBE-D3(BJ)": 48.1}, {"member": "Ga", "note": "[Ga(H₂O)₆]³⁺ + C₆H₅O₇³⁻ ⇌ [Ga(C₆H₅O₇)(H₂O)₃] + 3 H₂O.", "ωB97M-V": 36.2, "PBE0-D3(BJ)": 37.3, "r²SCAN-D4": 36.6, "LC-ωPBE-D3(BJ)": 37.8}, {"member": "Y", "note": "[Y(H₂O)₈]³⁺ + C₆H₅O₇³⁻ ⇌ [Y(C₆H₅O₇)(H₂O)₅] + 3 H₂O.", "ωB97M-V": 22.9, "PBE0-D3(BJ)": 23.9, "r²SCAN-D4": 23.2, "LC-ωPBE-D3(BJ)": 24.0}, {"member": "Mo", "note": "[Mo(H₂O)₆]³⁺ + C₆H₅O₇³⁻ ⇌ [Mo(C₆H₅O₇)(H₂O)₃] + 3 H₂O.", "ωB97M-V": 35.3, "PBE0-D3(BJ)": 38.0, "r²SCAN-D4": 37.7, "LC-ωPBE-D3(BJ)": 36.9}, {"member": "Ru", "note": "[Ru(H₂O)₆]³⁺ + C₆H₅O₇³⁻ ⇌ [Ru(C₆H₅O₇)(H₂O)₃] + 3 H₂O.", "ωB97M-V": 42.3, "PBE0-D3(BJ)": 43.8, "r²SCAN-D4": 45.3, "LC-ωPBE-D3(BJ)": 42.6}, {"member": "In", "note": "[In(H₂O)₆]³⁺ + C₆H₅O₇³⁻ ⇌ [In(C₆H₅O₇)(H₂O)₃] + 3 H₂O.", "ωB97M-V": 30.0, "PBE0-D3(BJ)": 31.3, "r²SCAN-D4": 30.9, "LC-ωPBE-D3(BJ)": 31.5}, {"member": "La", "note": "[La(H₂O)₉]³⁺ + C₆H₅O₇³⁻ ⇌ [La(C₆H₅O₇)(H₂O)₆] + 3 H₂O.", "ωB97M-V": 17.1, "PBE0-D3(BJ)": 16.1, "r²SCAN-D4": 16.7, "LC-ωPBE-D3(BJ)": 16.3}, {"member": "Ce", "note": "[Ce(H₂O)₈]³⁺ + C₆H₅O₇³⁻ ⇌ [Ce(C₆H₅O₇)(H₂O)₆] + 2 H₂O.", "ωB97M-V": 19.8, "PBE0-D3(BJ)": 20.1, "r²SCAN-D4": 20.9, "LC-ωPBE-D3(BJ)": 19.8}, {"member": "Bi", "note": "[Bi(H₂O)₈]³⁺ + C₆H₅O₇³⁻ ⇌ [Bi(C₆H₅O₇)(H₂O)₄] + 4 H₂O.", "ωB97M-V": 32.4, "PBE0-D3(BJ)": 33.2, "r²SCAN-D4": 31.9, "LC-ωPBE-D3(BJ)": 34.5}], "agreement": {"margin": 0.5, "all methods": {"on_each_member's_sign": {"agree": 16, "disagree": 0}, "on_each_pair's_order": {"agree": 113, "disagree": 3, "too_close_to_tell": 4}}, "PBE0-D3(BJ) against ωB97M-V": {"on_each_member's_sign": {"agree": 16, "disagree": 0}, "on_each_pair's_order": {"agree": 117, "disagree": 1, "too_close_to_tell": 2}, "mean_difference": 1.42, "mean_absolute_difference_as_percent_of_the_mean_size": 4.5, "mean_absolute_difference_in_changes_between_members_as_percent_of_their_mean_size": 10.4}, "r²SCAN-D4 against ωB97M-V": {"on_each_member's_sign": {"agree": 16, "disagree": 0}, "on_each_pair's_order": {"agree": 115, "disagree": 3, "too_close_to_tell": 2}, "mean_difference": 1.53, "mean_absolute_difference_as_percent_of_the_mean_size": 5.0, "mean_absolute_difference_in_changes_between_members_as_percent_of_their_mean_size": 16.2}, "LC-ωPBE-D3(BJ) against ωB97M-V": {"on_each_member's_sign": {"agree": 16, "disagree": 0}, "on_each_pair's_order": {"agree": 117, "disagree": 0, "too_close_to_tell": 3}, "mean_difference": 1.4, "mean_absolute_difference_as_percent_of_the_mean_size": 4.4, "mean_absolute_difference_in_changes_between_members_as_percent_of_their_mean_size": 9.9}}}, {"quantity": "the product's shortest bond from the centre to that ligand, in Å", "methods_and_checks": ["B3LYP-D4 in C-PCM water, with no outer waters. Each species' form was chosen by ωB97M-V, allowing for outer waters, and so needn't be its lowest without them, or in another method."], "members": [{"member": "Al", "note": "In [Al(C₆H₅O₇)(H₂O)₃].", "B3LYP-D4": 1.819}, {"member": "Sc", "note": "In [Sc(C₆H₅O₇)(H₂O)₄].", "B3LYP-D4": 2.039}, {"member": "Ti", "note": "In [Ti(C₆H₆O₇)(OH)(H₂O)₂].", "B3LYP-D4": 2.021}, {"member": "V", "note": "In [V(C₆H₅O₇)(H₂O)₃].", "B3LYP-D4": 1.865}, {"member": "Cr", "note": "In [Cr(C₆H₅O₇)(H₂O)₃].", "B3LYP-D4": 1.891}, {"member": "Mn", "note": "In [Mn(C₆H₅O₇)(H₂O)₃].", "B3LYP-D4": 1.823}, {"member": "Fe", "note": "In [Fe(C₆H₅O₇)(H₂O)₃].", "B3LYP-D4": 1.906}, {"member": "Co", "note": "In [Co(C₆H₅O₇)(H₂O)₃].", "B3LYP-D4": 1.842}, {"member": "Ga", "note": "In [Ga(C₆H₅O₇)(H₂O)₃].", "B3LYP-D4": 1.907}, {"member": "Y", "note": "In [Y(C₆H₅O₇)(H₂O)₅].", "B3LYP-D4": 2.294}, {"member": "Mo", "note": "In [Mo(C₆H₅O₇)(H₂O)₃].", "B3LYP-D4": 2.027}, {"member": "Ru", "note": "In [Ru(C₆H₅O₇)(H₂O)₃].", "B3LYP-D4": 1.909}, {"member": "In", "note": "In [In(C₆H₅O₇)(H₂O)₃].", "B3LYP-D4": 2.106}, {"member": "La", "note": "In [La(C₆H₅O₇)(H₂O)₆].", "B3LYP-D4": 2.515}, {"member": "Ce", "note": "In [Ce(C₆H₅O₇)(H₂O)₆].", "B3LYP-D4": 2.436}, {"member": "Bi", "note": "In [Bi(C₆H₅O₇)(H₂O)₄].", "B3LYP-D4": 2.181}]}]}